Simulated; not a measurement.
{"material": "amorphous SiO₂/largely crystalline HfO₂ with an oxide layer of 75% La and 25% Lu", "family": "dipole layers between amorphous silica and largely crystalline hafnia", "design": {"dopant": "Lu", "codopant": "La", "share": 75}, "added_cations_1e14_per_cm2": {"La": 5.44, "Lu": 1.81}, "method": "Learned potentials made this structure. NEP89 quenched the two films, and PET-MAD relaxed them, and then, with every mass set to 25 u, melted the middle of the stack at 5000 K, held it at 3200 K for 4.5 ps, cooled it to 1400 K in 9 ps and then to 100 K, and relaxed it. r²SCAN at 500 eV (PAW, Γ point, dipole correction) then relaxed it for up to 12 steps, towards 0.12 eV/Å. Atoms tagged 0 stayed where the potentials put them, and those tagged 2 moved as one body. The undoped stacks' and crystalline oxides' values were calculated beforehand in the DFT code, with the same PAW files. A threshold shift is the vacuum step of a blank, which is the same stack with a layer of HfO₂, less this stack's.", "check_against_measurements": "This method missed its check: for six elements, differences between mean shifts were 0.32 V off, where 0.25 was allowed and predicting no change gives 0.44. That supports a large change's direction, and not its size. The other quantities are unchecked. No measured shift was compared for Lu.", "limits": "There is no silicon channel, gate metal or fixed charge, and the layer was put at the interface by hand. The potentials have no explicit long-range electrostatics. PET-MAD's energies favour large dipoles more than r²SCAN's do, so it probably exaggerates differences between layers. The slab's free faces can set its gap. The melt's height is fixed by an assumed volume for each oxide, which the added thickness mostly repeats.", "note": "This is one small glass. Its step scatters from glass to glass by 0.6 to 1.2 V, depending on the layer, so only the mean of many is a prediction. A state's shares are as the DFT code divides it among the atoms, and another division would give other shares.", "zero_of_the_shifts": "The blank only adds HfO₂ to HfO₂, which should shift nothing, yet its vacuum step lies 0.26 ± 0.05 V from that of the stack with no layer, for an unknown cause. So the zero of these shifts is unsure by about that much, and those from the blank were mostly more negative than the measured ones.", "threshold_shift_of_all_cells_V": {"mean": -0.518, "standard_error": 0.065, "cells": 128, "mean_from_the_stack_with_no_layer": -0.254}, "r2SCAN": {"vacuum_step_hafnia_less_silica_eV": -0.504, "slab_gap_eV": 4.182, "highest_filled_state_shares": {"O": 0.93, "Si": 0.0, "Hf": 0.05, "Lu": 0.0, "La": 0.02}, "lowest_empty_state_shares": {"O": 0.65, "Si": 0.11, "Hf": 0.08, "Lu": 0.06, "La": 0.1}, "threshold_shift_V": -1.419, "largest_force_left_eV_per_angstrom": 0.08, "dopants": {"La": {"effective_coordination_number": 5.38, "oxygen_bond_angstrom": 2.42, "share_of_its_oxygens_on_Si": 0.24, "share_of_its_oxygens_on_Hf": 0.72}, "Lu": {"effective_coordination_number": 4.4, "oxygen_bond_angstrom": 2.114, "share_of_its_oxygens_on_Si": 0.38, "share_of_its_oxygens_on_Hf": 0.12}}, "Si_O_Si_bridges": 44, "oxygens_on_one_Si": 8, "O_O_bonds": 0}, "structure_from_the_learned_potentials": {"cell_angstrom": [10.5, 10.5, 29.0], "elements": "O O O O O Si O Si O O O O Si O Si O Si O Si O O O O Si O Si Si Si O Si O O O Si O Si Si O Si Si O O Si O O Si O Si O O O O O O O Si Si O O O O Si O O O O O O Si O O Si O O O O Hf O Hf Hf Hf Hf O O O O O O O Hf O O O O O O Hf O Hf Hf O O O O O O Hf O O O O Hf O Hf O O O Hf O Hf O O O O Hf O O O O O Hf Hf Hf O O Hf Hf O O Hf O Hf Hf Hf O Lu O La O La Lu O La La O O O La O O O La O O", "tags": "11101000101010011001111111101001000111111101001000110011101000000100001011211122222121222121112122121111212211212121222222112212221211111211211211111111111111111111", "positions_angstrom": [[4.618, 1.522, 10.256], [2.564, 7.481, 9.504], [5.005, 6.978, 10.195], [7.817, 4.798, 7.794], [0.316, 3.961, 11.891], [1.522, 1.25, 6.043], [5.402, 3.393, 7.537], [4.64, 0.647, 6.174], [6.702, 8.154, 11.725], [2.52, 8.545, 5.223], [3.787, 4.85, 9.518], [1.077, 5.396, 6.524], [4.598, 0.249, 9.237], [9.558, 6.74, 7.755], [8.636, 4.002, 6.638], [9.319, 1.038, 8.917], [3.514, 6.339, 10.237], [3.071, 0.876, 5.929], [10.462, 2.067, 8.396], [2.801, 9.316, 13.763], [9.532, 6.138, 12.4], [7.535, 6.578, 9.705], [6.172, 0.362, 12.13], [9.572, 4.868, 11.405], [10.21, 0.136, 14.825], [9.575, 6.546, 13.995], [6.691, 9.63, 11.123], [1.106, 8.886, 5.94], [6.324, 5.626, 12.029], [4.436, 5.568, 5.542], [0.708, 10.421, 5.48], [0.703, 2.612, 9.738], [4.964, 9.688, 5.54], [10.241, 6.297, 6.336], [1.336, 2.779, 5.437], [7.414, 7.86, 15.652], [6.904, 4.176, 12.478], [7.254, 1.831, 10.314], [5.902, 1.738, 11.211], [8.65, 0.989, 10.375], [7.213, 3.845, 13.99], [9.676, 5.212, 9.822], [2.011, 4.146, 6.07], [8.234, 9.975, 10.762], [1.316, 8.785, 7.567], [4.153, 4.334, 8.022], [1.705, 1.846, 12.293], [5.995, 3.208, 6.012], [0.04, 7.7, 5.558], [4.352, 5.691, 7.163], [2.952, 6.157, 11.729], [8.22, 3.991, 11.564], [7.597, 3.036, 5.907], [9.241, 5.176, 5.668], [3.101, 10.117, 9.257], [0.565, 2.433, 11.359], [6.429, 6.778, 10.888], [9.753, 3.099, 7.379], [6.94, 9.378, 15.328], [5.626, 4.54, 5.148], [3.855, 8.33, 7.462], [4.02, 8.399, 5.832], [4.667, 7.1, 5.096], [5.421, 1.825, 5.408], [1.115, 1.322, 7.588], [5.725, 9.727, 9.821], [2.792, 3.655, 7.423], [5.012, 0.698, 7.758], [2.661, 8.774, 8.484], [3.067, 4.83, 5.028], [5.71, 3.082, 12.07], [8.626, 5.834, 8.723], [9.307, 3.096, 20.142], [6.226, 1.591, 16.326], [2.232, 2.092, 23.971], [4.275, 2.785, 18.154], [3.91, 6.974, 19.462], [5.739, 0.474, 20.311], [7.482, 8.49, 23.544], [2.231, 5.904, 22.449], [0.482, 8.491, 23.547], [0.482, 3.239, 23.546], [7.482, 7.017, 22.156], [2.157, 0.402, 20.19], [0.481, 9.741, 21.962], [2.246, 10.474, 16.178], [0.483, 1.768, 22.156], [5.733, 7.345, 23.97], [0.482, 4.491, 21.963], [9.261, 6.77, 18.516], [9.23, 9.784, 23.917], [2.911, 6.303, 14.921], [8.917, 8.323, 19.809], [0.123, 5.276, 17.971], [9.231, 2.092, 23.97], [2.552, 8.442, 19.948], [3.983, 8.49, 23.547], [7.481, 1.767, 22.156], [4.239, 6.274, 16.38], [5.731, 5.903, 22.448], [0.186, 0.106, 18.202], [5.459, 5.716, 20.319], [7.663, 5.464, 18.234], [5.864, 3.113, 20.052], [2.232, 7.343, 23.972], [4.373, 0.188, 18.046], [5.731, 0.654, 22.446], [9.232, 7.343, 23.971], [7.618, 2.811, 18.307], [2.408, 5.705, 20.291], [3.98, 4.489, 21.965], [0.53, 4.241, 19.777], [7.481, 9.74, 21.96], [4.051, 4.044, 19.799], [3.98, 9.74, 21.963], [1.623, 3.119, 15.599], [2.229, 9.785, 23.92], [2.231, 0.654, 22.447], [0.482, 7.018, 22.157], [9.232, 0.655, 22.445], [5.732, 2.094, 23.971], [5.731, 4.535, 23.922], [8.151, 7.234, 14.329], [9.306, 5.657, 20.302], [7.482, 3.239, 23.547], [3.982, 1.767, 22.157], [2.211, 3.169, 19.816], [3.981, 7.016, 22.16], [7.48, 4.49, 21.963], [2.229, 4.534, 23.923], [5.894, 1.631, 18.425], [9.232, 5.904, 22.447], [7.561, 4.25, 19.848], [3.725, 1.555, 14.456], [5.472, 8.436, 19.765], [0.01, 3.942, 16.323], [3.935, 9.92, 19.85], [9.231, 4.533, 23.92], [7.571, 0.19, 18.391], [7.278, 9.438, 19.92], [5.732, 9.785, 23.919], [0.53, 9.398, 19.801], [9.218, 1.53, 18.765], [3.982, 3.239, 23.547], [8.566, 7.812, 16.831], [1.778, 0.628, 14.082], [0.467, 7.948, 18.38], [3.366, 3.691, 14.038], [3.806, 7.818, 17.582], [8.132, 0.952, 14.828], [2.248, 7.407, 13.31], [9.822, 5.31, 15.016], [4.585, 10.282, 15.623], [6.919, 4.101, 16.241], [3.997, 5.349, 18.189], [6.13, 6.889, 15.965], [9.012, 2.708, 15.997], [0.542, 8.951, 16.272], [9.294, 0.331, 20.373], [0.3, 7.591, 14.141], [9.672, 1.53, 11.521], [2.274, 1.678, 17.779], [4.74, 4.414, 15.627], [0.235, 2.801, 18.107]]}, "structure_after_r2SCAN": {"cell_angstrom": [10.5, 10.5, 29.0], "elements": "O O O O O Si O Si O O O O Si O Si O Si O Si O O O O Si O Si Si Si O Si O O O Si O Si Si O Si Si O O Si O O Si O Si O O O O O O O Si Si O O O O Si O O O O O O Si O O Si O O O O Hf O Hf Hf Hf Hf O O O O O O O Hf O O O O O O Hf O Hf Hf O O O O O O Hf O O O O Hf O Hf O O O Hf O Hf O O O O Hf O O O O O Hf Hf Hf O O Hf Hf O O Hf O Hf Hf Hf O Lu O La O La Lu O La La O O O La O O O La O O", "tags": "11101000101010011001111111101001000111111101001000110011101000000100001011211122222121222121112122121111212211212121222222112212221211111211211211111111111111111111", "positions_angstrom": [[4.598, 1.567, 10.216], [2.595, 7.487, 9.526], [5.041, 6.937, 10.18], [7.817, 4.798, 7.794], [0.242, 4.036, 11.89], [1.522, 1.25, 6.043], [5.402, 3.393, 7.537], [4.64, 0.647, 6.174], [6.643, 8.202, 11.722], [2.52, 8.545, 5.223], [3.798, 4.826, 9.513], [1.077, 5.396, 6.524], [4.583, 0.268, 9.239], [9.558, 6.74, 7.755], [8.636, 4.002, 6.638], [9.348, 1.018, 8.926], [3.55, 6.312, 10.216], [3.071, 0.876, 5.929], [10.462, 2.067, 8.396], [2.934, 9.52, 13.525], [9.518, 6.28, 12.216], [7.569, 6.592, 9.727], [6.136, 0.431, 12.104], [9.579, 4.97, 11.29], [10.434, 0.438, 14.505], [9.614, 6.812, 13.768], [6.67, 9.68, 11.135], [1.106, 8.886, 5.94], [6.39, 5.681, 12.095], [4.436, 5.568, 5.542], [0.708, 10.421, 5.48], [0.664, 2.742, 9.672], [4.964, 9.688, 5.54], [10.241, 6.297, 6.336], [1.336, 2.779, 5.437], [7.621, 8.302, 15.338], [7.0, 4.185, 12.324], [7.25, 1.843, 10.278], [5.885, 1.785, 11.166], [8.652, 1.014, 10.375], [7.55, 3.674, 13.713], [9.788, 5.271, 9.72], [2.011, 4.146, 6.07], [8.222, 10.012, 10.795], [1.316, 8.785, 7.567], [4.153, 4.334, 8.022], [1.822, 2.031, 12.029], [5.995, 3.208, 6.012], [0.04, 7.7, 5.558], [4.352, 5.691, 7.163], [3.013, 6.062, 11.703], [8.195, 4.126, 11.246], [7.597, 3.036, 5.907], [9.241, 5.176, 5.668], [3.088, 10.122, 9.253], [0.55, 2.554, 11.281], [6.458, 6.805, 10.91], [9.753, 3.099, 7.379], [7.083, 9.794, 15.033], [5.626, 4.54, 5.148], [3.855, 8.33, 7.462], [4.02, 8.399, 5.832], [4.667, 7.1, 5.096], [5.421, 1.825, 5.408], [1.115, 1.322, 7.588], [5.706, 9.751, 9.824], [2.792, 3.655, 7.423], [5.012, 0.698, 7.758], [2.661, 8.774, 8.484], [3.067, 4.83, 5.028], [5.73, 3.19, 11.933], [8.626, 5.834, 8.723], [9.475, 3.675, 19.756], [6.4, 2.059, 16.023], [2.431, 2.68, 23.61], [4.442, 3.335, 17.822], [4.151, 7.552, 18.998], [5.945, 1.045, 19.962], [7.68, 9.078, 23.182], [2.429, 6.492, 22.087], [0.68, 9.079, 23.185], [0.68, 3.828, 23.185], [7.681, 7.605, 21.794], [2.341, 0.954, 19.831], [0.68, 10.33, 21.6], [2.447, 10.893, 15.907], [0.681, 2.356, 21.795], [5.931, 7.933, 23.609], [0.681, 5.079, 21.602], [9.453, 7.309, 18.2], [9.428, 10.372, 23.556], [3.055, 6.576, 14.639], [9.078, 8.882, 19.445], [0.339, 5.834, 17.616], [9.429, 2.68, 23.608], [2.808, 9.0, 19.484], [4.181, 9.078, 23.186], [7.679, 2.355, 21.794], [4.484, 6.671, 15.989], [5.929, 6.491, 22.087], [0.352, 0.648, 17.821], [5.656, 6.3, 19.937], [7.873, 6.012, 17.884], [6.035, 3.683, 19.736], [2.43, 7.931, 23.611], [4.548, 0.735, 17.724], [5.929, 1.242, 22.084], [9.43, 7.931, 23.61], [7.744, 3.398, 17.971], [2.638, 6.286, 19.906], [4.178, 5.078, 21.604], [0.748, 4.806, 19.456], [7.68, 10.329, 21.599], [4.229, 4.61, 19.466], [4.178, 10.328, 21.601], [1.817, 3.672, 15.333], [2.428, 10.373, 23.559], [2.429, 1.243, 22.085], [0.68, 7.606, 21.796], [9.43, 1.243, 22.084], [5.93, 2.682, 23.609], [5.929, 5.123, 23.561], [8.311, 7.723, 13.975], [9.513, 6.228, 19.96], [7.68, 3.827, 23.185], [4.18, 2.356, 21.796], [2.416, 3.727, 19.552], [4.18, 7.604, 21.798], [7.678, 5.078, 21.602], [2.427, 5.122, 23.562], [6.058, 2.189, 18.082], [9.43, 6.492, 22.086], [7.724, 4.817, 19.504], [3.872, 1.895, 14.127], [5.678, 9.019, 19.346], [0.206, 4.398, 16.098], [4.132, 10.488, 19.537], [9.429, 5.121, 23.558], [7.766, 0.758, 18.018], [7.48, 10.034, 19.554], [5.93, 10.373, 23.558], [0.685, 10.005, 19.44], [9.4, 2.134, 18.336], [4.18, 3.827, 23.186], [8.816, 8.308, 16.465], [2.0, 0.868, 13.794], [0.666, 8.48, 18.106], [3.544, 4.065, 13.712], [4.101, 8.332, 17.052], [8.357, 1.34, 14.628], [2.347, 7.631, 13.052], [9.602, 5.586, 14.84], [4.794, 10.662, 15.419], [7.226, 4.578, 15.889], [4.196, 5.868, 17.793], [6.408, 7.263, 15.665], [9.326, 2.957, 15.988], [0.791, 9.324, 15.974], [9.482, 0.917, 19.986], [0.447, 7.697, 13.931], [9.682, 1.612, 11.488], [2.477, 2.169, 17.452], [5.094, 4.875, 15.145], [0.518, 3.373, 17.862]]}, "run_times": ["melt and quench of 2 cells with the learned potential PET-MAD, 64 runs (164 atoms): 2,238 to 6,788 s each on 4 vCPUs (AMD EPYC, Intel Xeon).", "r²SCAN relaxation, 128 runs (164 atoms): 142 to 1,430 s each on 16 vCPUs (AMD EPYC, Intel Xeon).", "HSE06 single point, 4 runs (164 atoms): 454 to 847 s each on 16 vCPUs (AMD EPYC, Intel Xeon)."]}